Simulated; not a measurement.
{"formula": "CaNi2Si", "space_group": "Pmmn", "property": "optical response and colour of a metal", "method": {"name": "r²SCAN", "program": "dft", "known_error": "In our tests on 21 metals, its reflectance near 633 nm missed the measured one by 4 percentage points in the median, but by 19 to 28 in copper, TiN and AuAl₂, and in an earlier test by 38 in VN."}, "notes": ["The spectrum is that of independent particles, without local fields or spin–orbit coupling. The free electrons' damping isn't calculated, but taken as 0.1 eV. The transitions between bands are smeared by 0.1 eV, and their lifetimes, which would smooth peaks and dips, are left out.", "A reflectance is a flat surface's at normal incidence, and the colour is that of its mirror reflection in daylight. They and ε are means over polarisations. The film is free-standing and has that mean ε, and the sunlight is AM1.5G. The sphere is far smaller than the wavelength, and a value for a range is a mean over photon energy.", "The lowest plasmon is taken as the first energy at which ε₁ rises through zero with an ε₂ under 2, or under 5 if that zero is sharp. The strongest peak of energy loss can lie far higher. Over 8 eV ε₁ often grazes zero, so the plasmon can be many eV wide, and another zero could have counted. Its energy hasn't been tested against measurement."], "structure": {"origin_choice": 2, "cell": {"a": 3.947, "b": 6.384, "c": 5.342}, "sites": [["Ca", "2a", 0.25, 0.25, 0.1231], ["Ni", "4e", 0.25, 0.062, 0.611], ["Si", "2b", 0.25, 0.75, 0.3927]], "relaxed_in": "r²SCAN", "starting_structure": "a calculated one from the Alexandria database"}, "values": {"unscreened_plasma_energy_of_free_electrons_eV": 4.39, "least_unscreened_plasma_energy_over_polarisations_eV": 1.27, "polarisation_of_plasmon_and_onset": "along b", "lowest_plasmon_eV": 14.17, "interband_onset_eV": null, "reflectance_percent": {"450 nm": 47, "550 nm": 56, "633 nm": 58, "650 nm": 59}, "permittivity_at_633_nm": {"ε1": -1.1, "ε2": 16}, "interband_ε2": {"0.5 eV": 7.2, "0.75 eV": 15, "1 eV": 20, "1.25 eV": 25, "1.5 eV": 20, "2 eV": 16, "3 eV": 8.9, "5 eV": 5.5}, "plasmonic_quality_−ε1/ε2_at_633_nm": 0.07, "colour_CIELAB": {"L*": 79, "a*": -1, "b*": 8, "C*": 8}, "sunlight_absorbed_by_an_opaque_piece_percent": 43, "daylight_through_a_10_nm_film_percent": 30, "width_of_hyperbolic_range_eV": 0.4, "absorption_of_a_small_sphere_in_water_um2_per_um3": {"400 to 700 nm": 23, "700 to 1350 nm": 4.5}, "mean_interband_ε2_from_800_to_2500_nm": 19}, "ground_state": {"method": "r²SCAN", "program": "dft", "energy_above_hull_meV_per_atom": 0, "magnetic_order": "none"}, "notes_on_the_results": {"notes": ["The free electrons' plasma energy is 4.39 eV (5.2 along a, 5.4 along b and 1.3 along c). The plasmon is given for light polarised along b, where the crystal conducts best. That polarisation's ε₁ first rises through zero at 4.62 eV, but with an ε₂ of 4.8 that is too damped to count as a plasmon. With such a loss a zero counts only if its width is under a fifth of its energy, and this one's width is 4.09 eV. The lowest zero that is sharp, or has little loss, is the plasmon at 14.17 eV.", "Up to 8 eV, the mean ε₂ of the transitions between bands has a local peak of 25 at 1.3 eV. For light polarised along b, the ε₂ of the transitions between bands is already over 1 at 0.3 eV, the lowest energy that is looked at, so no onset is given. A clear window, in which it stays under 1 just above the plasmon, is looked for only where the plasmon lies under 5 eV.", "At 633 nm, by axis, ε is −8.1 + 14i along a, −7.2 + 12i along b and 12 + 23i along c. Depending on the polarisation, it reflects 62% along a, 60% along b and 51% along c, a contrast of 11 points.", "The absorption of a small sphere of it in water has no strong, clear peak between 0.5 and 5 eV, but rises to 59 μm² per μm³ by 5 eV. The sphere's plasmon needs ε₁ near −3.5 and a small ε₂.", "From 0.36 eV to 0.76 eV the crystal is hyperbolic: ε₁ is negative for one polarisation and positive for another, and in both larger in size than ε₂. The loss matters least at 0.52 eV, where ε is −70 + 25i along a, −78 + 30i along b and 15 + 7.8i along c. Its lower end is set by the positive ε₁, and just beyond it ε is 8.5 + 9.1i along c. Its upper end is set by the negative ε₁, and just beyond it ε is −15 + 16i along a."]}, "run_times": {"this_property": ["r²SCAN single point with independent-particle optics (8 atoms, 420 k-points, 210-point k-mesh for the optics, 123 bands, k·p interpolation between the k-points): 1.8 min on 4 vCPUs (AMD EPYC)."]}}